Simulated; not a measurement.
{"formula": "Ba2BiNbO6", "space_group": "R-3", "property": "Seebeck coefficient against doping and temperature", "of": {"carriers": "electrons"}, "method": {"name": "Boltzmann equation at a constant relaxation time, on r²SCAN's bands with spin–orbit coupling", "program": "The DFT code and BoltzTraP2 26.3.1", "known_error": "In our only tests with gaps over 1 eV in r²SCAN, on three oxides and TiCoSb, whose gaps reach 2.2 eV, it fell short of all 14 measured coefficients, typically by a third."}, "notes": ["BoltzTraP2 interpolated the bands from 223 k-points that symmetry leaves distinct, and misses further points near the edges by about 1 meV.", "Each mass is that of one parabolic band with as many electrons and the same conductivity or Seebeck coefficient.", "The values without an axis are for grains of all orientations side by side.", "While one sign of carrier conducts, the coefficient depends on how the relaxation time changes with energy, and not on its length. The second set of values has scattering in proportion to the density of states, which in doped crystals missed measurements by more, nearly always falling short, and sometimes had the wrong sign.", "The highest power factor is sought among the dopings of 10¹⁷ to 10²¹ per cm³ that give the coefficient the carriers' own sign, and leave the Fermi level within 0.5 eV of the gap.", "Doping only moves the Fermi level in the static crystal's bands, which is crude at 10²¹ per cm³. Phonon drag and polarons are left out, and whether the crystal can be so doped or so heated isn't calculated.", "The remaining notes are on the crystal's structure and ground state.", "With spin–orbit coupling a gap in r²SCAN is usually too narrow, so it needn't be nearer the real one than the gap without."], "values": {"net_doping_per_cm3": [1e+18, 1e+19, 1e+20, 1e+21], "seebeck_coefficient_microvolt_per_K": {"300 K": [-508, -312, -138, -46], "600 K": [-612, -415, -227, -87], "900 K": [-675, -477, -284, -118]}, "seebeck_coefficient_with_scattering_by_density_of_states_microvolt_per_K": {"300 K": [-449, -255, -88, -4], "600 K": [-540, -343, -155, -19], "900 K": [-597, -399, -206, -43]}, "seebeck_coefficient_by_axis_microvolt_per_K": {"a": {"300 K": [-509, -313, -139, -48], "600 K": [-614, -417, -229, -90], "900 K": [-678, -480, -286, -120]}, "c": {"300 K": [-507, -312, -136, -43], "600 K": [-608, -411, -222, -83], "900 K": [-670, -472, -279, -114]}}, "conductivity_over_relaxation_time_1e18_per_ohm_m_s": {"300 K": [0.054, 0.53, 5.0, 36], "600 K": [0.046, 0.46, 4.4, 33], "900 K": [0.038, 0.38, 3.7, 29]}, "conductivity_over_relaxation_time_by_axis_1e18_per_ohm_m_s": {"a": {"300 K": [0.051, 0.5, 4.8, 36], "600 K": [0.044, 0.44, 4.2, 33], "900 K": [0.037, 0.37, 3.6, 28]}, "c": {"300 K": [0.059, 0.59, 5.5, 37], "600 K": [0.05, 0.5, 4.7, 34], "900 K": [0.041, 0.41, 3.9, 29]}}, "fermi_level_above_the_conduction_band_bottom_eV": {"300 K": [-0.09, -0.03, 0.06, 0.24], "600 K": [-0.24, -0.12, 0.02, 0.22], "900 K": [-0.42, -0.24, -0.05, 0.19]}, "conductivity_mass_in_electron_masses": {"300 K": [0.53, 0.53, 0.56, 0.78], "600 K": [0.61, 0.61, 0.64, 0.85], "900 K": [0.73, 0.74, 0.76, 0.98]}, "seebeck_mass_in_electron_masses": {"300 K": [1.1, 1.1, 1.2, 1.6], "600 K": [1.3, 1.3, 1.3, 1.5], "900 K": [1.4, 1.4, 1.4, 1.5]}, "highest_power_factor_over_relaxation_time_1e10_W_per_m_K2_s": {"300 K": 9.6, "600 K": 28, "900 K": 43}, "doping_at_that_power_factor_per_cm3": {"300 K": 1e+20, "600 K": 4e+20, "900 K": 5e+20}, "seebeck_coefficient_at_that_power_factor_microvolt_per_K": {"300 K": -126, "600 K": -132, "900 K": -160}, "gap_of_these_bands_eV": 2.08}, "structure": {"cell": {"a": 6.095, "c": 14.709}, "sites": [["Ba", "6c", 0, 0, 0.2512], ["Bi", "3a", 0, 0, 0], ["Nb", "3b", 0, 0, 0.5], ["O", "18f", 0.0297, 0.4612, 0.2446]], "relaxed_in": "r²SCAN", "starting_structure": "a calculated one from the Materials Project"}, "ground_state": {"method": "r²SCAN", "program": "dft", "energy_above_hull_meV_per_atom": 22, "magnetic_order": "none"}, "notes_on_the_results": {"notes": ["The bands have a gap of 2.08 eV, against a gap of 2.43 eV without spin–orbit coupling.", "Within 0.3 eV of their bottom, the conduction bands have minima at the zone-boundary point k = (0.5, 0, 0.5) (3 valleys) and at the zone-boundary point k = (0, 0, 1.5) (one valley, 0.13 eV higher). Here k is in the reciprocal axes of the conventional cell. Valleys with a barrier of under 15 meV between them count as one.", "The remaining notes are on the crystal's structure and ground state.", "Without spin–orbit coupling, a wide gap in r²SCAN of an oxide of Bi is typically within about 10% of the measured edge of absorption."]}, "run_times": {"this_property": ["r²SCAN+SOC single point with band energies, 3 runs (10 atoms, 4×4×4 k-mesh): from 7 s (bands at 40 k-points) to 23 s (bands at 98 k-points) on 16 vCPUs, summing to 48 s.", "BoltzTraP2, band interpolation and Boltzmann transport (10 atoms, 5 bands, 223 irreducible k-points): 4 s on 4 vCPUs (AMD EPYC).", "BoltzTraP2, band interpolation and search for valleys (10 atoms, 5 bands, 223 irreducible k-points): 2 s on 4 vCPUs (AMD EPYC).", "Together these used 13 vCPU-minutes."]}}